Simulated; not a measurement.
{"series": "A free film of a compound in the phase monoclinic (P2₁/c) with (110) faces, 8 layers of cations thick, at its crystal's own lattice, with 1 × (NH3 taken up) on each face of the cell", "what_changes": "the compound", "about": "These values are gathered from the members' own records, and the series may have further members that aren't given here. A pair of members is compared in the methods that have both. The methods disagree on it if two put it in opposite orders, each by more than any stated margin, and it's otherwise too close to tell if one is within that margin. Signs are counted likewise. A percentage is null where the mean size is within the margin. Agreement between methods doesn't show that they're right.", "quantities": [{"quantity": "the mean surface energy of its two faces, against free NH3 at 0 K, in J/m²", "methods_and_checks": ["Single points, in VASP unless another code is named, on r²SCAN+rVV10 structures that the learned potential PET-MAD searched, at 0 K with static nuclei. One-shot HSE06 is HSE06's energy and levels on r²SCAN+rVV10's orbitals, without self-consistency. r²SCAN+rVV10's adsorption energies of water, with no vibrations, against 10 heats measured on oxides' powders: 39% off on average (our mark is 25%), and 10 are too large in size; the changes between them are 59% off (mark 50%), and 26 of 33 go the right way. This missed our marks. r²SCAN+rVV10's adsorption energies of water and ammonia, with no vibrations, against 6 from thermal desorption off single faces of TiO2 and MgO: 24% off on average (our mark is 25%), and 5 are too large in size; the changes between them are 40% off (mark 50%), and 6 of 6 go the right way. This met our marks. r²SCAN+rVV10's surface energies with water, against 7 measured on powders: 62% off on average (our mark is 25%), and 0 are too large in size; the changes between them are 92% off (mark 50%), and 13 of 17 go the right way. This missed our marks. A search with twice the effort, from another seed, found a lower form, by over 0.02 J/m², in 3 of 34 films with an ending or moved ions that keep their phase. The largest gain was 0.09 J/m², or 8% of their mean surface energy. The records give the forms so found, but a film with no such start may have missed as much."], "members": [{"member": "HfO2", "note": "The first empty level of the film lies so near the vacuum's that it may be a state of the vacuum.", "r²SCAN+rVV10": 1.194, "r²SCAN": 1.026, "PBEsol": 0.884, "LDA": 0.918, "one-shot HSE06": 0.944}, {"member": "ZrO2", "r²SCAN+rVV10": 1.085, "r²SCAN": 0.929, "PBEsol": 0.796, "LDA": 0.84, "one-shot HSE06": 0.862}, {"member": "Hf0.5Zr0.5O2", "note": "The first empty level of the film lies so near the vacuum's that it may be a state of the vacuum.", "r²SCAN+rVV10": 1.139, "r²SCAN": 0.977, "PBEsol": 0.84, "LDA": 0.878, "one-shot HSE06": 0.903}], "agreement": {"margin": 0.02, "all methods": {"on_each_member's_sign": {"agree": 3, "disagree": 0}, "on_each_pair's_order": {"agree": 3, "disagree": 0}}, "r²SCAN against r²SCAN+rVV10": {"on_each_member's_sign": {"agree": 3, "disagree": 0}, "on_each_pair's_order": {"agree": 3, "disagree": 0}, "mean_difference": -0.162, "mean_absolute_difference_as_percent_of_the_mean_size": 14.2, "mean_absolute_difference_in_changes_between_members_as_percent_of_their_mean_size": 11.0}, "PBEsol against r²SCAN+rVV10": {"on_each_member's_sign": {"agree": 3, "disagree": 0}, "on_each_pair's_order": {"agree": 3, "disagree": 0}, "mean_difference": -0.299, "mean_absolute_difference_as_percent_of_the_mean_size": 26.3, "mean_absolute_difference_in_changes_between_members_as_percent_of_their_mean_size": 19.3}, "LDA against r²SCAN+rVV10": {"on_each_member's_sign": {"agree": 3, "disagree": 0}, "on_each_pair's_order": {"agree": 3, "disagree": 0}, "mean_difference": -0.261, "mean_absolute_difference_as_percent_of_the_mean_size": 22.9, "mean_absolute_difference_in_changes_between_members_as_percent_of_their_mean_size": 28.4}, "one-shot HSE06 against r²SCAN+rVV10": {"on_each_member's_sign": {"agree": 3, "disagree": 0}, "on_each_pair's_order": {"agree": 3, "disagree": 0}, "mean_difference": -0.236, "mean_absolute_difference_as_percent_of_the_mean_size": 20.7, "mean_absolute_difference_in_changes_between_members_as_percent_of_their_mean_size": 24.8}}}, {"quantity": "the film's energy over the compound's usual crystal, against free NH3 at 0 K, in meV per cation", "methods_and_checks": ["Single points, in VASP unless another code is named, on r²SCAN+rVV10 structures that the learned potential PET-MAD searched, at 0 K with static nuclei. One-shot HSE06 is HSE06's energy and levels on r²SCAN+rVV10's orbitals, without self-consistency. r²SCAN+rVV10's adsorption energies of water, with no vibrations, against 10 heats measured on oxides' powders: 39% off on average (our mark is 25%), and 10 are too large in size; the changes between them are 59% off (mark 50%), and 26 of 33 go the right way. This missed our marks. r²SCAN+rVV10's adsorption energies of water and ammonia, with no vibrations, against 6 from thermal desorption off single faces of TiO2 and MgO: 24% off on average (our mark is 25%), and 5 are too large in size; the changes between them are 40% off (mark 50%), and 6 of 6 go the right way. This met our marks. r²SCAN+rVV10's surface energies with water, against 7 measured on powders: 62% off on average (our mark is 25%), and 0 are too large in size; the changes between them are 92% off (mark 50%), and 13 of 17 go the right way. This missed our marks. A search with twice the effort, from another seed, found a lower form, by over 0.02 J/m², in 3 of 34 films with an ending or moved ions that keep their phase. The largest gain was 0.09 J/m², or 8% of their mean surface energy. The records give the forms so found, but a film with no such start may have missed as much."], "members": [{"member": "HfO2", "note": "The first empty level of the film lies so near the vacuum's that it may be a state of the vacuum.", "r²SCAN+rVV10": 352.9, "r²SCAN": 303.1, "PBEsol": 261.1, "LDA": 271.2, "one-shot HSE06": 279.0}, {"member": "ZrO2", "r²SCAN+rVV10": 326.1, "r²SCAN": 279.3, "PBEsol": 239.3, "LDA": 252.4, "one-shot HSE06": 259.1}, {"member": "Hf0.5Zr0.5O2", "note": "The first empty level of the film lies so near the vacuum's that it may be a state of the vacuum.", "r²SCAN+rVV10": 339.9, "r²SCAN": 291.6, "PBEsol": 250.4, "LDA": 261.8, "one-shot HSE06": 269.2}], "agreement": {"margin": 3.0, "all methods": {"on_each_member's_sign": {"agree": 3, "disagree": 0}, "on_each_pair's_order": {"agree": 3, "disagree": 0}}, "r²SCAN against r²SCAN+rVV10": {"on_each_member's_sign": {"agree": 3, "disagree": 0}, "on_each_pair's_order": {"agree": 3, "disagree": 0}, "mean_difference": -48.3, "mean_absolute_difference_as_percent_of_the_mean_size": 14.2, "mean_absolute_difference_in_changes_between_members_as_percent_of_their_mean_size": 11.2}, "PBEsol against r²SCAN+rVV10": {"on_each_member's_sign": {"agree": 3, "disagree": 0}, "on_each_pair's_order": {"agree": 3, "disagree": 0}, "mean_difference": -89.4, "mean_absolute_difference_as_percent_of_the_mean_size": 26.3, "mean_absolute_difference_in_changes_between_members_as_percent_of_their_mean_size": 18.7}, "LDA against r²SCAN+rVV10": {"on_each_member's_sign": {"agree": 3, "disagree": 0}, "on_each_pair's_order": {"agree": 3, "disagree": 0}, "mean_difference": -77.8, "mean_absolute_difference_as_percent_of_the_mean_size": 22.9, "mean_absolute_difference_in_changes_between_members_as_percent_of_their_mean_size": 29.9}, "one-shot HSE06 against r²SCAN+rVV10": {"on_each_member's_sign": {"agree": 3, "disagree": 0}, "on_each_pair's_order": {"agree": 3, "disagree": 0}, "mean_difference": -70.5, "mean_absolute_difference_as_percent_of_the_mean_size": 20.8, "mean_absolute_difference_in_changes_between_members_as_percent_of_their_mean_size": 25.7}}}, {"quantity": "the film's gap, in eV", "methods_and_checks": ["Single points, in VASP unless another code is named, on r²SCAN+rVV10 structures that the learned potential PET-MAD searched, at 0 K with static nuclei. One-shot HSE06 is HSE06's energy and levels on r²SCAN+rVV10's orbitals, without self-consistency. The crystals' ionisation energies in HSE06, one-shot or self-consistent, against 9 from photoemission on oxides and GaN: 7% off on average (our mark is 10%), and 3 are too large in size; the changes between them are 71% off (mark 50%), and 24 of 27 go the right way. This missed our marks. A search with twice the effort, from another seed, found a lower form, by over 0.02 J/m², in 3 of 34 films with an ending or moved ions that keep their phase. The largest gain was 0.09 J/m², or 8% of their mean surface energy. The records give the forms so found, but a film with no such start may have missed as much. With hydrogen on the faces, the levels depend on which of several nearly tied arrangements is lowest. In 33 of our first 94 watered films with several forms, those within 0.1 eV of each other differed by over 0.5 eV in the vacuum's step, and by up to 1.9 eV, or 30% of an ionisation energy. One-shot gaps are wider than self-consistent ones by 10% in TiO2, 32% in CeO2, and within 5% of them in our other compounds that had both."], "members": [{"member": "HfO2", "note": "The first empty level of the film lies so near the vacuum's that it may be a state of the vacuum.", "r²SCAN+rVV10": 4.2, "one-shot HSE06": 4.95}, {"member": "ZrO2", "r²SCAN+rVV10": 4.22, "one-shot HSE06": 5.09}, {"member": "Hf0.5Zr0.5O2", "note": "The first empty level of the film lies so near the vacuum's that it may be a state of the vacuum.", "r²SCAN+rVV10": 4.08, "one-shot HSE06": 4.87}], "agreement": {"margin": 0.05, "one-shot HSE06 against r²SCAN+rVV10": {"on_each_member's_sign": {"agree": 3, "disagree": 0}, "on_each_pair's_order": {"agree": 2, "disagree": 0, "too_close_to_tell": 1}, "mean_difference": 0.803, "mean_absolute_difference_as_percent_of_the_mean_size": 19.3, "mean_absolute_difference_in_changes_between_members_as_percent_of_their_mean_size": 85.7}}}, {"quantity": "the crystal's ionisation energy through the film's faces, as their mean, in eV", "methods_and_checks": ["Single points, in VASP unless another code is named, on r²SCAN+rVV10 structures that the learned potential PET-MAD searched, at 0 K with static nuclei. One-shot HSE06 is HSE06's energy and levels on r²SCAN+rVV10's orbitals, without self-consistency. The crystals' ionisation energies in HSE06, one-shot or self-consistent, against 9 from photoemission on oxides and GaN: 7% off on average (our mark is 10%), and 3 are too large in size; the changes between them are 71% off (mark 50%), and 24 of 27 go the right way. This missed our marks. A search with twice the effort, from another seed, found a lower form, by over 0.02 J/m², in 3 of 34 films with an ending or moved ions that keep their phase. The largest gain was 0.09 J/m², or 8% of their mean surface energy. The records give the forms so found, but a film with no such start may have missed as much. With hydrogen on the faces, the levels depend on which of several nearly tied arrangements is lowest. In 33 of our first 94 watered films with several forms, those within 0.1 eV of each other differed by over 0.5 eV in the vacuum's step, and by up to 1.9 eV, or 30% of an ionisation energy. One-shot gaps are wider than self-consistent ones by 10% in TiO2, 32% in CeO2, and within 5% of them in our other compounds that had both."], "members": [{"member": "HfO2", "note": "The first empty level of the film lies so near the vacuum's that it may be a state of the vacuum.", "r²SCAN+rVV10": 4.86, "one-shot HSE06": 5.59}, {"member": "ZrO2", "r²SCAN+rVV10": 4.87, "one-shot HSE06": 5.6}, {"member": "Hf0.5Zr0.5O2", "note": "The first empty level of the film lies so near the vacuum's that it may be a state of the vacuum.", "r²SCAN+rVV10": 4.86, "one-shot HSE06": 5.59}], "agreement": {"margin": 0.05, "one-shot HSE06 against r²SCAN+rVV10": {"on_each_member's_sign": {"agree": 3, "disagree": 0}, "on_each_pair's_order": {"agree": 0, "disagree": 0, "too_close_to_tell": 3}, "mean_difference": 0.73, "mean_absolute_difference_as_percent_of_the_mean_size": 15.0, "mean_absolute_difference_in_changes_between_members_as_percent_of_their_mean_size": null}}}, {"quantity": "the energy of the change from the bare film, against free NH3 at 0 K, in eV for each (NH3 taken up)", "methods_and_checks": ["Single points, in VASP unless another code is named, on r²SCAN+rVV10 structures that the learned potential PET-MAD searched, at 0 K with static nuclei. One-shot HSE06 is HSE06's energy and levels on r²SCAN+rVV10's orbitals, without self-consistency. r²SCAN+rVV10's adsorption energies of water, with no vibrations, against 10 heats measured on oxides' powders: 39% off on average (our mark is 25%), and 10 are too large in size; the changes between them are 59% off (mark 50%), and 26 of 33 go the right way. This missed our marks. r²SCAN+rVV10's adsorption energies of water and ammonia, with no vibrations, against 6 from thermal desorption off single faces of TiO2 and MgO: 24% off on average (our mark is 25%), and 5 are too large in size; the changes between them are 40% off (mark 50%), and 6 of 6 go the right way. This met our marks. r²SCAN+rVV10's surface energies with water, against 7 measured on powders: 62% off on average (our mark is 25%), and 0 are too large in size; the changes between them are 92% off (mark 50%), and 13 of 17 go the right way. This missed our marks. A search with twice the effort, from another seed, found a lower form, by over 0.02 J/m², in 3 of 34 films with an ending or moved ions that keep their phase. The largest gain was 0.09 J/m², or 8% of their mean surface energy. The records give the forms so found, but a film with no such start may have missed as much."], "members": [{"member": "HfO2", "note": "The first empty level of the film lies so near the vacuum's that it may be a state of the vacuum.", "r²SCAN+rVV10": -1.669, "r²SCAN": -1.505, "PBEsol": -1.528, "LDA": -1.894, "one-shot HSE06": -1.351}, {"member": "ZrO2", "r²SCAN+rVV10": -1.508, "r²SCAN": -1.354, "PBEsol": -1.387, "LDA": -1.741, "one-shot HSE06": -1.228}, {"member": "Hf0.5Zr0.5O2", "note": "The first empty level of the film lies so near the vacuum's that it may be a state of the vacuum.", "r²SCAN+rVV10": -1.586, "r²SCAN": -1.426, "PBEsol": -1.456, "LDA": -1.816, "one-shot HSE06": -1.288}], "agreement": {"margin": 0.03, "all methods": {"on_each_member's_sign": {"agree": 3, "disagree": 0}, "on_each_pair's_order": {"agree": 3, "disagree": 0}}, "r²SCAN against r²SCAN+rVV10": {"on_each_member's_sign": {"agree": 3, "disagree": 0}, "on_each_pair's_order": {"agree": 3, "disagree": 0}, "mean_difference": 0.159, "mean_absolute_difference_as_percent_of_the_mean_size": 10.0, "mean_absolute_difference_in_changes_between_members_as_percent_of_their_mean_size": 6.2}, "PBEsol against r²SCAN+rVV10": {"on_each_member's_sign": {"agree": 3, "disagree": 0}, "on_each_pair's_order": {"agree": 3, "disagree": 0}, "mean_difference": 0.131, "mean_absolute_difference_as_percent_of_the_mean_size": 8.2, "mean_absolute_difference_in_changes_between_members_as_percent_of_their_mean_size": 12.4}, "LDA against r²SCAN+rVV10": {"on_each_member's_sign": {"agree": 3, "disagree": 0}, "on_each_pair's_order": {"agree": 3, "disagree": 0}, "mean_difference": -0.229, "mean_absolute_difference_as_percent_of_the_mean_size": 14.4, "mean_absolute_difference_in_changes_between_members_as_percent_of_their_mean_size": 5.0}, "one-shot HSE06 against r²SCAN+rVV10": {"on_each_member's_sign": {"agree": 3, "disagree": 0}, "on_each_pair's_order": {"agree": 3, "disagree": 0}, "mean_difference": 0.299, "mean_absolute_difference_as_percent_of_the_mean_size": 18.8, "mean_absolute_difference_in_changes_between_members_as_percent_of_their_mean_size": 23.6}}}, {"quantity": "the mean surface stress, in N/m", "methods_and_checks": ["Single points, in VASP unless another code is named, on r²SCAN+rVV10 structures that the learned potential PET-MAD searched, at 0 K with static nuclei. One-shot HSE06 is HSE06's energy and levels on r²SCAN+rVV10's orbitals, without self-consistency. It hasn't been checked against measurements. A search with twice the effort, from another seed, found a lower form, by over 0.02 J/m², in 3 of 34 films with an ending or moved ions that keep their phase. The largest gain was 0.09 J/m², or 8% of their mean surface energy. The records give the forms so found, but a film with no such start may have missed as much."], "members": [{"member": "HfO2", "note": "The first empty level of the film lies so near the vacuum's that it may be a state of the vacuum.", "r²SCAN+rVV10": -0.77}, {"member": "ZrO2", "r²SCAN+rVV10": -0.88}, {"member": "Hf0.5Zr0.5O2", "note": "The first empty level of the film lies so near the vacuum's that it may be a state of the vacuum.", "r²SCAN+rVV10": -0.86}]}]}